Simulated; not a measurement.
{"formula": "BaPtS3", "space_group": "P6_3/mmc", "property": "band gap", "method": {"name": "HSE06, without phonons or spin–orbit coupling, but for the values that name the coupling", "program": "dft", "known_error": "In our tests on nine compounds of Pd, Pt or Ir without moments, none an oxide, fluoride or chloride, HSE06 missed the measured gap by 0.3 eV on average, either way."}, "notes": ["HSE06's band edges were sought on its k-mesh, at points where the ground state's bands lie at or near their edges, and where its own levels pointed to a narrower gap. So a place that symmetry doesn't fix is usually taken from those bands, and is only rough.", "The change that spin–orbit coupling makes to the gap is from HSE06 made self-consistent with it.", "Coordinates of k are in the reciprocal axes of the conventional cell."], "values": {"band_gap_eV": 1.56, "gap_type": "indirect", "valence_top_at": "Γ", "conduction_bottom_at": "near k = (0.5, 0, 0.34)", "least_direct_gap_eV": 1.89, "least_direct_gap_at": "Γ", "band_gap_with_spin_orbit_eV": 1.6, "least_direct_gap_with_spin_orbit_eV": 1.78}, "structure": {"cell": {"a": 6.68, "c": 6.171}, "sites": [["Ba", "2c", "1/3", "2/3", 0.25], ["Pt", "2a", 0, 0, 0], ["S", "6h", 0.8412, 0.6824, 0.25]], "relaxed_in": "r²SCAN", "starting_structure": "a calculated one from the Open Quantum Materials Database"}, "ground_state": {"method": "r²SCAN", "program": "dft", "energy_above_hull_meV_per_atom": 63, "band_gap_eV": 0.93, "band_gap_with_spin_orbit_eV": 0.97, "magnetic_order": "none"}, "run_times": {"this_property": ["HSE06 single point with band energies, 2 runs (10 atoms): 9 s (3×3×3 k-mesh, bands at 1 k-point) and 23 s (80 k-points, bands at 6 k-points) on 16 vCPUs (AMD EPYC).", "HSE06+SOC single point with band energies (10 atoms, 3×3×3 k-mesh, bands at 1 k-point): 46 s on 16 vCPUs (AMD EPYC).", "Together these used 21 vCPU-minutes."]}}